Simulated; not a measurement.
{"material": "amorphous SiO₂/largely crystalline HfO₂ with an oxide layer of Zr", "family": "dipole layers between amorphous silica and largely crystalline hafnia", "design": {"dopant": "Zr", "codopant": null, "share": 50}, "added_cations_1e14_per_cm2": {"Zr": 7.26}, "method": "Learned potentials made this structure. NEP89 quenched the two films, and PET-MAD relaxed them, and then, with every mass set to 25 u, melted the middle of the stack at 5000 K, held it at 3200 K for 4.5 ps, cooled it to 1400 K in 9 ps and then to 100 K, and relaxed it. r²SCAN at 500 eV (PAW, Γ point, dipole correction) then relaxed it for up to 12 steps, towards 0.12 eV/Å. Atoms tagged 0 stayed where the potentials put them, and those tagged 2 moved as one body. The undoped stacks' and crystalline oxides' values were calculated beforehand in the DFT code, with the same PAW files. A threshold shift is the vacuum step of a blank, which is the same stack with a layer of HfO₂, less this stack's.", "check_against_measurements": "This method missed its check: for six elements, differences between mean shifts were 0.32 V off, where 0.25 was allowed and predicting no change gives 0.44. That supports a large change's direction, and not its size. The other quantities are unchecked. No measured shift was compared for Zr.", "limits": "There is no silicon channel, gate metal or fixed charge, and the layer was put at the interface by hand. The potentials have no explicit long-range electrostatics. PET-MAD's energies favour large dipoles more than r²SCAN's do, so it probably exaggerates differences between layers. The slab's free faces can set its gap. The melt's height is fixed by an assumed volume for each oxide, which the added thickness mostly repeats.", "note": "This is one small glass. Its step scatters from glass to glass by 0.6 to 1.2 V, depending on the layer, so only the mean of many is a prediction. A state's shares are as the DFT code divides it among the atoms, and another division would give other shares.", "zero_of_the_shifts": "The blank only adds HfO₂ to HfO₂, which should shift nothing, yet its vacuum step lies 0.26 ± 0.05 V from that of the stack with no layer, for an unknown cause. So the zero of these shifts is unsure by about that much, and those from the blank were mostly more negative than the measured ones. This layer's mean shift is negative from the blank and positive from the stack with no layer, so the calculation doesn't show which way it moves a threshold.", "threshold_shift_of_all_cells_V": {"mean": -0.075, "standard_error": 0.065, "cells": 125, "mean_from_the_stack_with_no_layer": 0.199}, "r2SCAN": {"vacuum_step_hafnia_less_silica_eV": -1.389, "slab_gap_eV": 4.17, "highest_filled_state_shares": {"O": 0.94, "Si": 0.0, "Hf": 0.06, "Zr": 0.0}, "lowest_empty_state_shares": {"O": 0.34, "Si": 0.0, "Hf": 0.12, "Zr": 0.54}, "threshold_shift_V": 0.413, "largest_force_left_eV_per_angstrom": 0.118, "dopants": {"Zr": {"effective_coordination_number": 4.82, "oxygen_bond_angstrom": 2.057, "share_of_its_oxygens_on_Si": 0.19, "share_of_its_oxygens_on_Hf": 0.58}}, "Si_O_Si_bridges": 45, "oxygens_on_one_Si": 6, "O_O_bonds": 0}, "structure_from_the_learned_potentials": {"cell_angstrom": [10.5, 10.5, 29.0], "elements": "O O O O O O Si O Si Si Si O O O O O Si Si Si O O O O O O Si Si Si O O O Si O O O O Si O O O O Si O O O O Si Si O O Si Si O O Si O O O O O Si Si Si Si O O O Si O O O Si O O Hf O O Hf O Hf O O O Hf O Hf O O O O Hf O Hf Hf Hf Hf O O O O O O Hf O O O Hf O Hf O O O O Hf O O Hf Hf O O O Hf O O Hf O Hf O O O Hf Hf O O O Hf Hf O O O O Hf O O O O O Zr O O O Zr Zr O O O O O O Zr Zr O Zr Zr Zr O O O", "tags": "101110011011010001010010011000100001011110010000100011110011111001010101211122122221221112212111211211222111121122221212211221122111221221112221111111111111111111111111", "positions_angstrom": [[7.545, 0.232, 9.921], [5.072, 6.774, 6.33], [5.604, 5.996, 9.747], [7.934, 4.619, 11.809], [10.338, 9.001, 12.404], [7.881, 7.636, 5.993], [1.552, 8.604, 6.336], [5.982, 8.404, 10.682], [4.238, 5.178, 9.609], [4.148, 9.952, 6.168], [9.095, 1.426, 13.489], [3.083, 5.667, 10.605], [2.979, 3.093, 6.238], [3.582, 2.136, 12.266], [3.766, 5.393, 8.06], [9.77, 1.144, 8.425], [4.413, 2.364, 6.469], [4.586, 8.524, 11.478], [8.202, 1.289, 8.829], [4.48, 3.718, 10.229], [1.189, 4.68, 7.819], [5.832, 3.13, 6.161], [2.013, 0.006, 12.148], [2.469, 7.542, 7.2], [9.342, 5.638, 5.272], [0.23, 7.441, 12.711], [3.435, 0.611, 11.731], [9.357, 4.074, 5.719], [6.7, 7.83, 8.185], [0.802, 9.751, 7.199], [1.115, 6.844, 9.493], [0.252, 5.694, 8.68], [4.373, 0.968, 5.621], [9.897, 6.681, 7.68], [2.63, 5.498, 5.737], [8.008, 6.776, 10.161], [3.447, 0.871, 8.622], [7.787, 1.32, 12.546], [0.505, 10.151, 10.021], [5.831, 1.94, 11.252], [9.672, 6.441, 12.055], [7.42, 2.819, 6.441], [1.883, 1.278, 8.439], [5.29, 4.096, 12.888], [0.444, 3.66, 5.631], [4.423, 2.023, 8.057], [1.805, 4.212, 6.363], [0.62, 0.262, 8.439], [10.259, 1.084, 12.398], [3.784, 10.035, 7.761], [9.432, 7.019, 6.14], [6.34, 7.835, 6.607], [4.502, 9.985, 12.173], [9.836, 4.968, 9.807], [6.57, 7.277, 9.688], [1.685, 7.251, 12.066], [8.34, 2.939, 5.033], [7.462, 1.465, 7.374], [3.361, 8.248, 10.403], [3.66, 0.633, 10.15], [4.793, 3.087, 11.694], [8.842, 5.63, 10.932], [2.273, 7.045, 10.594], [3.541, 6.37, 6.785], [8.438, 3.956, 7.117], [8.065, 2.514, 9.932], [2.795, 9.296, 5.463], [7.322, 1.498, 11.007], [5.598, 9.187, 6.043], [9.088, 2.96, 14.144], [0.24, 7.899, 5.596], [0.493, 10.306, 11.667], [7.847, 3.092, 21.949], [3.788, 9.992, 18.515], [5.119, 4.85, 18.787], [8.957, 6.807, 18.051], [7.846, 10.093, 21.95], [4.008, 1.338, 22.446], [1.356, 6.788, 17.879], [1.342, 6.587, 23.541], [7.89, 1.34, 23.906], [10.374, 6.589, 22.147], [10.374, 3.089, 22.149], [7.892, 3.325, 19.762], [2.637, 4.838, 23.917], [1.343, 3.087, 23.542], [3.738, 4.646, 20.256], [3.335, 5.852, 15.217], [8.57, 1.413, 20.188], [7.89, 4.839, 23.904], [6.597, 3.086, 23.536], [3.778, 8.369, 20.374], [9.26, 4.838, 22.434], [2.109, 2.907, 19.977], [9.354, 3.68, 16.179], [7.943, 10.063, 19.677], [0.196, 1.338, 23.962], [5.598, 9.29, 14.399], [6.384, 0.051, 18.368], [5.45, 1.337, 23.967], [3.91, 6.537, 18.562], [9.224, 9.982, 18.081], [1.343, 10.086, 23.542], [0.196, 4.839, 23.963], [2.596, 6.591, 21.96], [6.654, 8.346, 19.887], [10.242, 10.423, 16.322], [9.062, 4.919, 20.336], [4.77, 1.427, 18.432], [10.373, 10.087, 22.151], [1.252, 8.229, 20.003], [3.782, 1.36, 20.266], [5.121, 10.087, 22.154], [6.597, 6.586, 23.535], [2.637, 1.341, 23.918], [5.45, 8.336, 23.967], [5.011, 8.254, 18.792], [9.26, 1.338, 22.434], [1.119, 1.22, 20.119], [2.595, 3.092, 21.959], [7.848, 6.591, 21.949], [7.862, 6.571, 19.812], [6.374, 6.476, 18.076], [2.638, 8.34, 23.916], [4.009, 8.337, 22.444], [9.128, 8.356, 20.208], [2.273, 6.369, 19.778], [5.45, 4.837, 23.967], [7.889, 8.339, 23.904], [2.792, 2.353, 18.071], [2.247, 10.064, 19.91], [10.451, 8.223, 18.41], [0.196, 8.336, 23.964], [5.121, 3.087, 22.154], [8.576, 5.37, 15.249], [6.597, 10.086, 23.536], [9.261, 8.337, 22.434], [1.253, 4.661, 19.69], [10.335, 2.001, 16.704], [5.98, 2.811, 19.131], [5.121, 6.586, 22.152], [4.008, 4.837, 22.446], [2.595, 10.094, 21.96], [4.697, 3.937, 17.086], [1.647, 0.604, 15.653], [2.731, 8.307, 15.352], [8.341, 3.791, 17.839], [4.558, 7.509, 14.61], [7.688, 8.605, 16.152], [0.741, 4.444, 16.174], [4.95, 8.572, 16.722], [1.466, 6.641, 15.816], [2.977, 9.875, 16.564], [6.601, 4.998, 20.12], [1.375, 9.876, 17.953], [3.058, 3.01, 14.901], [0.109, 8.444, 16.313], [4.493, 7.424, 12.672], [6.076, 6.058, 14.942], [7.379, 4.471, 13.74], [1.829, 2.625, 16.317], [9.011, 0.411, 14.778], [4.634, 4.154, 15.119], [6.268, 10.009, 15.981], [7.607, 6.714, 16.46], [6.529, 3.281, 15.026], [0.372, 6.947, 14.23], [4.565, 0.769, 16.43]]}, "structure_after_r2SCAN": {"cell_angstrom": [10.5, 10.5, 29.0], "elements": "O O O O O O Si O Si Si Si O O O O O Si Si Si O O O O O O Si Si Si O O O Si O O O O Si O O O O Si O O O O Si Si O O Si Si O O Si O O O O O Si Si Si Si O O O Si O O O Si O O Hf O O Hf O Hf O O O Hf O Hf O O O O Hf O Hf Hf Hf Hf O O O O O O Hf O O O Hf O Hf O O O O Hf O O Hf Hf O O O Hf O O Hf O Hf O O O Hf Hf O O O Hf Hf O O O O Hf O O O O O Zr O O O Zr Zr O O O O O O Zr Zr O Zr Zr Zr O O O", "tags": "101110011011010001010010011000100001011110010000100011110011111001010101211122122221221112212111211211222111121122221212211221122111221221112221111111111111111111111111", "positions_angstrom": [[7.579, 0.189, 9.897], [5.072, 6.774, 6.33], [5.641, 5.998, 9.741], [7.89, 4.568, 11.648], [10.368, 8.865, 12.361], [7.881, 7.636, 5.993], [1.552, 8.604, 6.336], [5.988, 8.437, 10.657], [4.293, 5.153, 9.589], [4.148, 9.952, 6.168], [9.123, 1.368, 13.377], [3.12, 5.602, 10.579], [2.979, 3.093, 6.238], [3.532, 2.104, 12.167], [3.766, 5.393, 8.06], [9.77, 1.144, 8.425], [4.413, 2.364, 6.469], [4.597, 8.488, 11.472], [8.202, 1.289, 8.829], [4.564, 3.686, 10.179], [1.189, 4.68, 7.819], [5.832, 3.13, 6.161], [1.99, -0.064, 12.114], [2.469, 7.542, 7.2], [9.342, 5.638, 5.272], [0.272, 7.308, 12.691], [3.41, 0.555, 11.706], [9.357, 4.074, 5.719], [6.7, 7.83, 8.185], [0.802, 9.751, 7.199], [1.133, 6.816, 9.49], [0.252, 5.694, 8.68], [4.373, 0.968, 5.621], [9.897, 6.681, 7.68], [2.63, 5.498, 5.737], [8.042, 6.833, 10.174], [3.447, 0.871, 8.622], [7.758, 1.309, 12.517], [0.511, 10.06, 9.965], [5.769, 1.794, 11.201], [9.665, 6.314, 12.086], [7.42, 2.819, 6.441], [1.883, 1.278, 8.439], [5.353, 3.968, 12.827], [0.444, 3.66, 5.631], [4.423, 2.023, 8.057], [1.805, 4.212, 6.363], [0.62, 0.262, 8.439], [10.222, 0.946, 12.27], [3.784, 10.035, 7.761], [9.432, 7.019, 6.14], [6.34, 7.835, 6.607], [4.445, 9.923, 12.231], [9.828, 4.95, 9.774], [6.588, 7.296, 9.691], [1.718, 7.131, 12.036], [8.34, 2.939, 5.033], [7.462, 1.465, 7.374], [3.376, 8.202, 10.394], [3.662, 0.526, 10.13], [4.799, 3.01, 11.637], [8.833, 5.618, 10.88], [2.314, 6.981, 10.569], [3.541, 6.37, 6.785], [8.438, 3.956, 7.117], [8.007, 2.496, 9.925], [2.795, 9.296, 5.463], [7.282, 1.436, 10.973], [5.598, 9.187, 6.043], [9.303, 2.89, 13.951], [0.24, 7.899, 5.596], [0.495, 10.172, 11.599], [8.383, 3.03, 21.66], [4.253, 9.956, 18.174], [5.628, 4.781, 18.524], [9.438, 6.759, 17.771], [8.382, 10.031, 21.661], [4.544, 1.276, 22.157], [1.789, 6.692, 17.654], [1.879, 6.526, 23.252], [8.426, 1.278, 23.617], [10.911, 6.528, 21.858], [10.91, 3.027, 21.86], [8.36, 3.243, 19.518], [3.173, 4.776, 23.628], [1.879, 3.026, 23.253], [4.26, 4.611, 19.981], [3.697, 5.73, 15.119], [9.062, 1.343, 19.907], [8.426, 4.778, 23.615], [7.133, 3.025, 23.247], [4.326, 8.352, 20.069], [9.796, 4.777, 22.145], [2.617, 2.803, 19.701], [9.7, 3.63, 15.945], [8.376, 10.006, 19.415], [0.733, 1.276, 23.673], [6.192, 9.017, 14.004], [6.812, -0.004, 18.139], [5.986, 1.275, 23.678], [4.412, 6.487, 18.263], [9.672, 9.903, 17.866], [1.879, 10.025, 23.253], [0.732, 4.777, 23.674], [3.132, 6.529, 21.671], [7.146, 8.259, 19.58], [10.501, 10.299, 16.072], [9.558, 4.85, 20.047], [5.251, 1.429, 18.053], [10.909, 10.026, 21.862], [1.786, 8.158, 19.765], [4.288, 1.318, 19.94], [5.657, 10.026, 21.865], [7.133, 6.525, 23.246], [3.174, 1.279, 23.63], [5.986, 8.275, 23.678], [5.512, 8.242, 18.455], [9.796, 1.276, 22.145], [1.61, 1.153, 19.909], [3.131, 3.03, 21.67], [8.384, 6.53, 21.66], [8.355, 6.488, 19.536], [6.855, 6.393, 17.788], [3.174, 8.278, 23.627], [4.545, 8.276, 22.156], [9.624, 8.282, 19.942], [2.797, 6.288, 19.503], [5.986, 4.776, 23.678], [8.425, 8.277, 23.615], [3.129, 2.134, 17.763], [2.772, 10.014, 19.623], [10.946, 8.182, 18.219], [0.732, 8.275, 23.675], [5.657, 3.026, 21.865], [8.908, 5.276, 15.019], [7.133, 10.025, 23.247], [9.797, 8.276, 22.145], [1.789, 4.576, 19.409], [10.574, 1.872, 16.413], [6.482, 2.725, 18.909], [5.658, 6.525, 21.864], [4.544, 4.776, 22.157], [3.131, 10.032, 21.671], [5.083, 3.624, 16.978], [1.921, 0.475, 15.407], [3.096, 8.203, 15.16], [8.724, 3.791, 17.599], [4.944, 7.391, 14.505], [8.153, 8.608, 15.973], [1.074, 4.344, 15.966], [5.397, 8.508, 16.368], [1.824, 6.559, 15.63], [3.377, 9.838, 16.277], [7.078, 4.936, 19.878], [1.814, 9.799, 17.73], [3.359, 2.862, 14.747], [0.525, 8.388, 16.105], [4.567, 7.326, 12.593], [6.436, 5.936, 14.748], [7.603, 4.427, 13.625], [2.078, 2.472, 16.105], [8.996, 0.351, 14.675], [4.896, 4.009, 14.982], [6.76, 9.976, 15.486], [8.095, 6.703, 16.226], [6.796, 3.172, 14.851], [0.491, 6.81, 14.194], [5.049, 0.652, 16.051]]}, "run_times": ["melt and quench of 2 cells with the learned potential PET-MAD, 64 runs (168 atoms): 2,068 to 5,684 s each on 4 vCPUs (AMD EPYC, Intel Xeon).", "r²SCAN relaxation, 127 runs (168 atoms): 86 to 1,013 s each on 16 vCPUs (AMD EPYC, Intel Xeon).", "HSE06 single point, 4 runs (168 atoms): 453 to 601 s each on 16 vCPUs (AMD EPYC)."]}